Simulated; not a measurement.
{"formula": "Ag2Mg(CO3)2", "space_group": "C2/m", "property": "phonon spectrum", "method": {"name": "harmonic phonons by finite displacements in r²SCAN", "program": "Our DFT code for the forces and phonopy 4.13 for the interpolation, with our own scripts for the force constants and sums", "known_error": "In our tests of r²SCAN, 11 of 136 crystals with a measured structure had an imaginary mode, and in 7 crystals whose lowest mode was at 20i to 73i cm⁻¹, VASP's lay within 9 cm⁻¹ of it."}, "notes": ["The force constants are from frozen waves at 6 distinct wavevectors, on a superlattice that is at least 10 Å across.", "The LO–TO splitting is from Born charges and ε∞ found by perturbation theory in our DFT code with r²SCAN.", "The optical frequencies at Γ are without the shift of the longitudinal modes.", "The zone's boundary is listed only where a wave doubles the cell.", "The dispersion's lines are in the reciprocal axes of the conventional cell, and run from Γ up to the wave that doubles the primitive cell. A point with * is interpolated, which is least sure for the lowest branches, and can make a real mode imaginary. At ζ = 0 the longitudinal modes have their shift for that direction.", "A negative frequency is an imaginary one.", "Wavevectors q are in the reciprocal axes of the conventional cell.", "The remaining notes are on the crystal's structure and ground state.", "r²SCAN puts Cu's and Ag's filled d levels too high, so such a compound's gap is typically 0.8 to 1.5 eV too narrow, and can close."], "caution": "Some of these results are doubtful; see the notes after them.", "values": {"has_imaginary_modes": true, "most_imaginary_frequency_cm-1": -164, "most_imaginary_at": "Γ", "highest_frequency_cm-1": 1594, "optical_frequencies_at_gamma_cm-1": [-164, -125, 14, 46, 70, 80, 99, 113, 128, 136, 207, 226, 236, 252, 287, 318, 348, 351, 675, 677, 688, 695, 832, 852, 1120, 1122, 1352, 1377, 1461, 1483], "highest_longitudinal_frequency_at_gamma_cm-1": 1592, "frequencies_at_zone_boundary_cm-1": {"q = (0, 0, 1/2)": [-162, -126, 31, 34, 45, 53, 68, 83, 87, 115, 125, 139, 151, 189, 225, 236, 252, 273, 317, 350, 416, 675, 676, 691, 692, 839, 857, 1121, 1121, 1354, 1374, 1474, 1475], "q = (1, 0, 1/2)": [-120, -97, 38, 62, 64, 72, 86, 88, 108, 128, 141, 176, 206, 234, 242, 245, 258, 294, 314, 353, 374, 666, 674, 703, 705, 834, 850, 1110, 1115, 1359, 1365, 1487, 1582], "q = (1/2, 1/2, 1/2)": [-118, -102, 53, 60, 66, 71, 97, 98, 121, 164, 172, 189, 197, 216, 220, 234, 249, 317, 320, 340, 367, 675, 683, 694, 698, 835, 850, 1108, 1110, 1393, 1415, 1497, 1498], "q = (1/2, 1/2, 0)": [-111, -111, 45, 53, 67, 69, 82, 106, 109, 144, 150, 198, 202, 208, 221, 244, 261, 320, 323, 346, 372, 677, 682, 695, 697, 832, 851, 1107, 1111, 1376, 1412, 1474, 1544], "q = (1, 0, 0)": [-110, -104, 53, 58, 62, 68, 82, 122, 143, 146, 146, 160, 183, 229, 230, 245, 255, 300, 312, 356, 359, 665, 675, 703, 703, 833, 852, 1111, 1113, 1340, 1385, 1525, 1536]}, "dispersion_cm-1": {"(ζ, 0, 0)": {"ζ = 0": [-164, -125, 0, 0, 0, 14, 46, 70, 80, 99, 113, 128, 154, 216, 226, 236, 252, 287, 348, 348, 401, 675, 677, 688, 696, 834, 852, 1120, 1122, 1352, 1377, 1461, 1584], "ζ = 1/2*": [-140, -107, 39, 47, 55, 69, 77, 78, 104, 121, 126, 137, 177, 212, 235, 253, 253, 283, 352, 356, 357, 669, 676, 697, 700, 833, 852, 1113, 1120, 1345, 1381, 1483, 1568], "ζ = 1": [-110, -104, 53, 58, 62, 68, 82, 122, 143, 146, 146, 160, 183, 229, 230, 245, 255, 300, 312, 356, 359, 665, 675, 703, 703, 833, 852, 1111, 1113, 1340, 1385, 1525, 1536]}, "(0, ζ, 0)": {"ζ = 0": [-164, -124, 0, 0, 0, 14, 46, 70, 80, 99, 128, 136, 140, 207, 226, 252, 263, 287, 318, 351, 414, 676, 677, 688, 695, 832, 852, 1120, 1122, 1352, 1461, 1483, 1507], "ζ = 1/2*": [-95, -80, 50, 54, 66, 75, 84, 107, 108, 156, 156, 185, 194, 206, 229, 231, 260, 317, 321, 347, 363, 677, 684, 693, 696, 832, 851, 1109, 1110, 1376, 1441, 1488, 1508], "ζ = 1": [-110, -104, 53, 58, 62, 68, 82, 122, 143, 146, 146, 160, 183, 229, 230, 245, 255, 300, 312, 356, 359, 665, 675, 703, 703, 833, 852, 1111, 1113, 1340, 1385, 1525, 1536]}, "(0, 0, ζ)": {"ζ = 0": [-164, -125, 0, 0, 0, 14, 46, 70, 80, 113, 122, 128, 150, 208, 226, 236, 252, 287, 319, 348, 414, 675, 677, 688, 695, 846, 852, 1120, 1122, 1352, 1377, 1461, 1489], "ζ = 1/4*": [-163, -125, 18, 21, 42, 48, 58, 73, 77, 115, 118, 137, 150, 198, 231, 233, 252, 280, 318, 349, 415, 675, 677, 689, 694, 842, 856, 1120, 1122, 1353, 1376, 1465, 1484], "ζ = 1/2": [-162, -126, 31, 34, 45, 53, 68, 83, 87, 115, 125, 139, 151, 189, 225, 236, 252, 273, 317, 350, 416, 675, 676, 691, 692, 839, 857, 1121, 1121, 1354, 1374, 1474, 1475]}}, "density_of_states": {"bin_width_cm-1": 100, "percent_of_modes": [17, 16, 14, 10, 0, 0, 11, 1, 6, 0, 0, 6, 0, 4, 5, 3], "percent_imaginary": 6.1}, "mean_frequency_cm-1": null, "zero_point_energy_meV_per_atom": null, "vibrational_entropy_J_per_K_mol_atoms": null, "isochoric_heat_capacity_J_per_K_mol_atoms": null}, "structure": {"cell": {"a": 8.73, "b": 5.053, "c": 6.443, "beta": 120.96}, "sites": [["Ag", "4i", 0.1917, 0, 0.6352], ["Mg", "2a", 0, 0, 0], ["C", "4i", 0.4299, 0, 0.2218], ["O", "4i", 0.2756, 0, 0.1957], ["O", "8j", 0.0125, 0.2806, 0.2412]], "relaxed_in": "r²SCAN", "starting_structure": "a calculated one from the Alexandria database"}, "ground_state": {"method": "r²SCAN", "program": "our DFT code", "energy_above_hull_meV_per_atom": 50, "magnetic_order": "none"}, "notes_on_the_results": {"notes": ["There are imaginary modes at 6 of the 6 wavevectors that were calculated. The lowest calculated mode is 164i cm⁻¹ at Γ. It has 100% of its kinetic energy on O. O moves furthest. So the crystal would distort at 0 K, unless zero-point motion prevents it. Heat can make such a structure stable, which harmonic phonons can't show.", "The sums over the modes don't count as values, since they need every mode to be real. With every imaginary mode, which is 6.1% of all, taken as a real one of the same size, the sums over the zone give a mean frequency of 488 cm⁻¹, a zero-point energy of 90.7 meV per atom, and at 298 K an entropy of 22.9 and a heat capacity of 16.8 J/(K·mol of atoms). The lowest gap in the spectrum runs from 416 to 665 cm⁻¹."]}, "run_times": {"this_property": ["Our DFT code, r²SCAN single point, 23 runs (11 atoms, 192 k-points): 13 to 20 s each on 4 vCPUs (AMD EPYC), summing to 7.1 min.", "Our DFT code, r²SCAN single point, 69 runs (22 atoms, 96 k-points): 10 to 30 s each on 16 vCPUs, summing to 16 min.", "Our DFT code, r²SCAN DFPT permittivity and Born charges with their ground state (11 atoms, 135 k-points, further k-points of its own for the field's response): 30 s on 16 vCPUs (AMD EPYC).", "phonopy, phonon spectrum and thermal properties from given force constants (11 atoms): 20 s on 4 vCPUs (Intel Xeon).", "phonopy, phonon density of states from given force constants (11 atoms): 4 s on 4 vCPUs (AMD EPYC).", "phonopy, phonon dispersion from given force constants (11 atoms): 2 s on 4 vCPUs (AMD EPYC).", "Together these used 4.8 vCPU-hours."]}}